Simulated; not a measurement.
{"formula": "TaNb4B6", "space_group": "Cmmm", "property": "orbital make-up of the electronic states", "method": {"name": "r²SCAN, with Löwdin's projections of the states", "program": "our DFT code", "known_error": "In our tests on 61 crystals, our DFT code and VASP agreed within 0.05 eV on a centre and 1 point on a share nine times in ten, but another choice of orbitals often changes a share by 10 to 60% of itself, and typically moves a centre by 0.1 eV, or by 0.3 for an early metal's d and 0.7 for a metal's p."}, "notes": ["Our DFT code projects the states on free atoms' orbitals, made orthogonal by Löwdin's method, and our own script averages over energy, so counts and shares are approximate.", "A shell's centre is the mean energy of the middle 80% of its filled states, over all its element's atoms, and its marks are the means around their 10% and 90% points. Its count includes its share of the bonds, so a formally empty shell has one too.", "Energies are from the Fermi level, and states are counted down to −17 eV. A shell may have gaps between its marks, so its centre is a mean and needn't be a level. Weight in a distant band can pull a mark far out, and the centre too.", "Densities of states are of both spins, and are converged to about 5%, except beside narrow peaks and in dips. Those at the Fermi level are averaged over about 0.1 eV, so beside a steep edge they take in its tail.", "The rest of the states lies in shells that aren't named, such as most elements' outer s, or in no orbital, as between the atoms. Most metals' empty p shells aren't projected on, so their neighbours' counts and shares take in part of that weight.", "These states are calculated without spin–orbit coupling, which would split Ta 5d."], "values": {"filled_shells": {"Ta 5d": {"electrons_per_atom": 3.9, "centre_eV": -4.59, "lower_mark_eV": -10.1, "upper_mark_eV": -1.3}, "Nb 4d": {"electrons_per_atom": 4.1, "centre_eV": -3.3, "lower_mark_eV": -7.3, "upper_mark_eV": -1.0}, "B 2p": {"electrons_per_atom": 2.5, "centre_eV": -5.12, "lower_mark_eV": -9.5, "upper_mark_eV": -2.5}}, "states_at_the_fermi_level_per_eV_per_atom": 0.26, "mean_states_per_eV_per_atom_in_ranges_from_the_fermi_level": {"−1.5 to 0 eV": 0.2, "−0.3 to 0 eV": 0.24, "0 to 0.3 eV": 0.31, "0 to 1.5 eV": 0.35}, "shares_at_the_fermi_level_percent": {"Nb 4d": 70, "Ta 5d": 14, "B 2p": 13, "the rest": 3}, "states_at_the_fermi_level_per_eV_per_atom_of_its_element": {"Ta 5d": 0.41, "Nb 4d": 0.5, "B 2p": 0.063}}, "structure": {"cell": {"a": 3.152, "b": 22.79, "c": 3.298}, "sites": [["Ta", "2a", 0, 0, 0], ["Nb", "4i", 0, 0.386, 0], ["Nb", "4j", 0, 0.1942, 0.5], ["B", "4i", 0, 0.2725, 0], ["B", "4j", 0, 0.0814, 0.5], ["B", "4j", 0, 0.4606, 0.5]], "relaxed_in": "r²SCAN", "starting_structure": "a calculated one from the Open Quantum Materials Database"}, "ground_state": {"method": "r²SCAN", "program": "our DFT code", "energy_above_hull_meV_per_atom": 14, "magnetic_order": "none"}, "notes_on_the_results": {"notes": ["Within 1.5 eV of the Fermi level the density of states, per eV and atom and averaged over about 0.1 eV, is highest (0.41) at the upper end of that range. Within 1.5 eV of the Fermi level it is lowest (0.14) at −0.75 eV."]}, "run_times": {"this_property": ["Our DFT code, r²SCAN single point with density of states (11 atoms, 11×11×11 k-mesh, 8,820-point k-mesh for the density of states): 53 s on 16 vCPUs (AMD EPYC)."]}}